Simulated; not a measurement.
{"formula": "Na2HgOBr2", "space_group": "Cmcm", "property": "spin–orbit splittings at the band edges", "method": {"name": "r²SCAN with spin–orbit coupling", "program": "dft", "known_error": "In our tests on 11 semiconductors with no atom heavier than tellurium, r²SCAN's split-off energies were typically 5% under the measured ones (in Carrier and Wei, arXiv:cond-mat/0403409), while its gaps are usually too narrow, and its spin splittings have had only one test against measurement (Sakano et al., arXiv:1205.3005)."}, "notes": ["The bands, and so the gap, were made self-consistent with spin–orbit coupling, with no atom moved.", "The crystal has an inversion, which with time reversal keeps every level twofold, so no band's spins are split.", "Coordinates of k are in the reciprocal axes of the conventional cell.", "The remaining notes are on the crystal's structure and ground state.", "The gap in r²SCAN+rVV10 is typically 20 to 30% too narrow, by our tests.", "With spin–orbit coupling a gap in r²SCAN+rVV10 is usually too narrow, so it needn't be nearer the real one than the gap without."], "values": {"r²SCAN_gap_without_the_coupling_eV": 3.23, "r²SCAN_gap_with_the_coupling_eV": 3.11, "valence_top_at": "zone-boundary point k = (0.5, 0.5, 0)", "conduction_bottom_at": "Γ", "valence_spin_splitting_meV": 0, "valence_spin_splitting_coefficient_α_eV_Å": 0, "conduction_spin_splitting_meV": 0, "conduction_spin_splitting_coefficient_α_eV_Å": 0}, "structure": {"cell": {"a": 13.697, "b": 7.239, "c": 6.237}, "sites": [["Na", "8g", 0.1475, 0.326, 0.25], ["Hg", "4a", 0, 0, 0], ["O", "4c", 0, 0.1771, 0.25], ["Br", "8g", 0.1523, 0.7176, 0.25]], "relaxed_in": "r²SCAN+rVV10", "starting_structure": "a calculated one from the Alexandria database"}, "ground_state": {"method": "r²SCAN+rVV10", "program": "dft", "energy_above_hull_meV_per_atom": 60, "magnetic_order": "none"}, "notes_on_the_results": {"notes": ["Without the coupling, neither edge is a threefold level that lies clear of the other bands, so no split-off energy is given."]}, "run_times": {"this_property": ["r²SCAN single point, 2 runs (12 atoms): 9 s (36 k-points) and 19 s (120 k-points) on 4 vCPUs (Intel Xeon).", "r²SCAN single point with band energies (12 atoms, 36 k-points, bands at 63 k-points): 15 s on 16 vCPUs (Intel Xeon).", "r²SCAN single point with band energies (12 atoms, 36 k-points, bands at 34 k-points): 18 s on 4 vCPUs (Intel Xeon).", "r²SCAN+SOC single point with band energies (12 atoms, 36 k-points, with a search for the band edges over many further k-points): 16 s on 16 vCPUs (Intel Xeon).", "Together these used 11 vCPU-minutes."]}}